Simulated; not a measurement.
{"fragment": "AlI3", "formula": "AlI3", "covered_by": "N(CH3)2*, 5 in the cell, or 3.6 a nm²", "face": "Al₃Ta(110)", "about": "Part of a network of reactions for the thermal atomic layer deposition of Al3Ta on itself. The slab was cut from the crystal at rev-vdW-DF2's lattice (a = 3.846, c = 8.550 Å), and is 8.1 Å thick, with its lowest 57% of atoms held and Al outermost. In rev-vdW-DF2 it had the lowest surface energy of 23 endings of 9 low-index faces that aren't polar, each in its smallest cell, at chemical potentials midway between those of the film's equilibria with its two neighbouring solids. In rev-vdW-DF2's tests of this slab with Cl, CO and an adatom, a finer k-mesh than the energies' moved an energy of adsorption by up to 0.01 eV (0.7%), a wider cell (where the site was the same) by 0.01 eV (0.6%), and more held layers by 0.04 eV (2.3%), where the percentages are of those energies' mean size.", "method": "Plane-wave PAW DFT in our DFT code. rev-vdW-DF2 made the structures and vibrations, from starts that learned potentials proposed, and r²SCAN+rVV10, optB88-vdW and RPBE are single points on those structures. optB88-vdW is close kin to rev-vdW-DF2, so their agreement shows little. RPBE has no dispersion, so it binds large fragments too weakly, to the slab and to each other. A star marks what is adsorbed. Energies are electronic, with no zero-point energy unless they say so. PET-MAD ran with D3 dispersion. The slab is Al66Ta18, with its lowest 48 atoms held, in a cell of 1.40 nm² by 27.5 Å, with a dipole correction. Its k-mesh is 2×2 shifted for structures and 3×3 for energies, which are extrapolated from a Gaussian smearing of 0.2 eV. Each energy had a search for lower electronic states. rev-vdW-DF2's also tested for a magnet, and the other methods have spin only where it found one. In a bond or a structure the slab's atoms are marked (s) and the layer's (l), and z is from the slab's highest atom under the layer alone. Atoms count as bonded within 1.22 times the sum of their covalent radii plus 0.1 Å, and hollows of different stacking aren't told apart. Wavenumbers are with the slab held still, so by the reduced mass the stretch of a bond to one of its atoms is too low, by up to about half where that atom is much the lighter. The layer is held still too, so the stretch of a heavy atom's bond to one of its light atoms can be several times too low. The layer's copies are spectators, and whatever the equation names is added to them. Every structure has that same count, which stay whole on the slab but are arranged anew, and its energy is taken against the layer alone, as its own search arranged it, which needn't be the lowest way. What is added can squeeze the spectators into the rest of a small cell, which can cost more than on a wide face at this coverage. Only a metal atom that is added, bare or in a complex, may bond to spectators, and not if one of its ligands is their like. Any other bond to one counts as another species, and so as another step. Whether such a layer would form, or last at a process's temperature, isn't tested here.", "the_layer_alone_in_rev-vdW-DF2": {"copies_by_their_bonds": {"N to 2 Al": 5}}, "known_errors": ["Against 9 binding energies of H, O and small molecules on Ru, Rh and Ir, derived from measurements, the mean absolute error was 0.33 eV (29% of the mean size) in rev-vdW-DF2, 0.49 (43%) in r²SCAN+rVV10, 0.33 (29%) in optB88-vdW and 0.29 (25%) in RPBE. In rev-vdW-DF2, all of them were too strong. RPBE's error is mostly that of NH₃ and two alkanes, which it binds too weakly or not at all. In rev-vdW-DF2, 7 differences between them of over 0.2 eV (0.61 on average) were 25% off, and 100% had the right sign. So rev-vdW-DF2 missed our pass mark (0.2 eV and 25%, with differences under 50% off and 85% right in sign). Trends between faces are barely tested. No measured case had a halogen, a precursor or a large ligand, or was on Mo or a compound.", "In all 26 whole reactions that were checked against tabulated enthalpies (of metal halides, carbonyls and RuO₄), all four methods put the way from the gaseous precursor to the film too far uphill, by a mean 1.6 to 1.9 eV a molecule (47% to 57% of the mean size). Their spread doesn't show this error, and how it's shared among the steps is unknown.", "That check is of clean faces. Among spectators only two values were checked, water's binding among O on Ru and CO's barrier to burning among O on Rh (with 0.44 of a layer, against the measured 0.5), and the mean absolute error was 0.18 eV (20% of the mean size) in rev-vdW-DF2, 0.33 (37%) in r²SCAN+rVV10, 0.18 (21%) in optB88-vdW and 0.27 (30%) in RPBE. These are too few for a pass.", "A lower arrangement may exist. A fragment that is no step's reactant has seldom had such a start.", "Of 161 random states and tops on covered faces, a search twice as long from another seed found one lower by over 0.1 eV for 29 (18%), by 1.12 eV at most, and only a higher one for 25. It found one for 1 of the 2 that had none.", "In 14 random cases with no spin in the narrower cells, VASP's r²SCAN+rVV10 gave the saddles' heights over their two ends within 0.008 eV of this program's on average (1.0% of their mean size), and 0.04 eV at worst."], "search": "The learned potential PET-MAD relaxed 56 starts, and then 32 changes to the lowest. The starts brought the free molecule down onto the layer or into a hole in it, or took its poses from the clean face, so a lower form may lie behind a barrier. Some were set aside, as it broke up (6 starts). Another learned potential relaxed the lowest again. DFT relaxed 3 of the proposed structures.", "reaction": "AlI3(g) → AlI3*", "its_energy_eV": {"covered": {"rev-vdW-DF2": -1.46, "r²SCAN+rVV10": -1.65, "optB88-vdW": -1.54, "RPBE": 0.78, "range": "2.43 eV, 179% of their mean size (0.19 eV without RPBE)", "signs": "differ, but only by RPBE's"}, "clean": {"rev-vdW-DF2": -2.66, "r²SCAN+rVV10": -2.75, "optB88-vdW": -2.6, "RPBE": -1.57}}, "rise_from_the_clean_face_eV": {"rev-vdW-DF2": 1.2, "r²SCAN+rVV10": 1.1, "optB88-vdW": 1.06, "RPBE": 2.35, "range": "1.29 eV, 90% of their mean size (0.14 eV without RPBE)", "signs": "agree"}, "entrance": "PET-MAD pressed the molecule through the layer onto the slab and lifted it off in several ways, and DFT relaxed only the highest point of the lowest one or two, with the height of its centre held and springs that keep its bonds from stretching far, which can raise it. A point whose layer then moved by over 0.8 Å is passed over, so the easiest way in may be lower. It lay 5.4 Å from the slab, and at -0.39 eV against the free molecule in rev-vdW-DF2. So no clear barrier over the gas was seen, but the potential may hide one further in.", "in_rev-vdW-DF2": {"bonded": "Al to 3 Al and 1 Ta; I to 1 Al (×3)", "bonded_on_the_clean_face": "Al to 4 Al and 1 Ta; I to 2 Al; I to 1 Al (×2)", "bonds_to_the_slab_Å": {"Al1–Ta(s)": [2.67], "Al1–Al(s)": [2.88, 2.99, 3.02], "I2–Al(s)": [2.97], "I3–Al(s)": [3.08], "I4–Al(s)": [2.88]}, "own_bonds_Å": {"Al1–I2": 2.7, "Al1–I3": 2.69, "Al1–I4": 2.81}, "bader_charge_e": -0.92, "bader_charges_e": {"Al1": 1.12, "I2": -0.7, "I3": -0.67, "I4": -0.68}, "work_function_eV": {"the_layer_alone": 3.1, "with_it": 3.87}, "wavenumbers_cm-1": "40 49 54 58 63 75 80 91 109 192 260 294", "to_the_nearest_spectators_Å": ["I3–H(l) 2.78", "I4–H(l) 2.85", "I3–H(l) 3.02"], "structure_Å": "Al1 0.00 0.00 1.36; I2 0.97 -2.02 2.87; I3 -1.92 1.20 2.81; I4 1.81 1.70 2.66; Ta(s) -0.17 -0.10 -1.31; Al(s) 1.24 -2.31 -0.07; Al(s) -1.60 2.09 -0.12; Al(s) 1.24 2.15 -0.12; H(l) -4.64 0.66 2.73; H(l) 0.81 4.36 2.41; H(l) -2.88 -1.55 3.61"}, "doubts": ["Some of these results are doubtful; see the notes after them."], "notes_on_the_results": {"doubts": ["On PET-MAD 6 of 56 starts of AlI3* broke up, so it may split where it reaches the slab, as most of those starts put it in a ready hole in the layer. Its state is only the lowest that stayed whole."]}, "run_times": ["a search for a fragment's layers with the learned potential PET-MAD (174 atoms): 5,022 s on 16 vCPUs (AMD EPYC).", "anneals by molecular dynamics, and relaxations with a learned potential, and not DFT (129 atoms): 74 s on one shared H100.", "relaxations with a learned potential, and not DFT, 2 runs (129 to 133 atoms): 1 to 2 s each on one shared H100.", "rev-vdW-DF2 relaxation of a slab in our DFT code, 8 runs (129 to 133 atoms): 98 to 286 s each on 16 vCPUs (AMD EPYC, Intel Xeon).", "rev-vdW-DF2 single point on a slab in our DFT code, with a search for lower electronic states, 8 runs (129 to 133 atoms): 41 to 2,130 s each on 16 vCPUs (AMD EPYC, Intel Xeon).", "a search for a fragment's poses with the learned potential PET-MAD (88 atoms): 657 s on 16 vCPUs (AMD EPYC).", "a search for a fragment's poses among spectators with the learned potential PET-MAD (133 atoms): 1,006 s on 16 vCPUs (Intel Xeon).", "r²SCAN+rVV10 single point on a slab in our DFT code, with a search for lower electronic states, 4 runs (129 to 133 atoms): 185 to 794 s each on 16 vCPUs (AMD EPYC, Intel Xeon).", "optB88-vdW single point on a slab in our DFT code, with a search for lower electronic states, 4 runs (129 to 133 atoms): 83 to 129 s each on 16 vCPUs (AMD EPYC).", "RPBE single point on a slab in our DFT code, with a search for lower electronic states, 4 runs (129 to 133 atoms): 44 to 83 s each on 16 vCPUs (AMD EPYC).", "rev-vdW-DF2 force constants of an adsorbate by finite differences in our DFT code (133 atoms): 539 s on 16 vCPUs (AMD EPYC).", "rev-vdW-DF2 relaxation with a molecule's height held in our DFT code, with the learned potential PET-MAD choosing the steps, 2 runs (133 atoms): 76 to 160 s each on 16 vCPUs (AMD EPYC)."]}